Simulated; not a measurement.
{"series": "Ti(CH3)2Cl2*, on the clean faces of conductors", "what_changes": "the face", "about": "These values are gathered from the members' own records, and the series may have further members that aren't given here. A pair of members is compared in the methods that have both. The methods disagree on it if two put it in opposite orders, each by more than any stated margin, and it's otherwise too close to tell if one is within that margin. Signs are counted likewise. A percentage is null where the mean size is within the margin. Agreement between methods doesn't show that they're right.", "quantities": [{"quantity": "the energy of Ti(solid) + 2 CH4(g) + 2 HCl(g) → Ti(CH3)2Cl2* + 2 H2(g), in eV", "methods_and_checks": ["Plane-wave PAW DFT. rev-vdW-DF2 made the structures and vibrations, from starts that learned potentials proposed, and r²SCAN+rVV10, optB88-vdW and RPBE are single points on those structures. optB88-vdW is close kin to rev-vdW-DF2, so their agreement shows little, and RPBE has no dispersion, so it binds large fragments too weakly. A star marks what is adsorbed. Each fragment is alone in its cell on a clean face, where a film that grows is crowded and rough. Energies are electronic, with no zero-point energy unless they say so. Against 9 binding energies of H, O and small molecules on Ru, Rh and Ir, derived from measurements, the mean absolute error was 0.33 eV (29% of the mean size) in rev-vdW-DF2, 0.49 (43%) in r²SCAN+rVV10, 0.33 (29%) in optB88-vdW and 0.29 (25%) in RPBE. In rev-vdW-DF2, all of them were too strong. RPBE's error is mostly that of NH₃ and two alkanes, which it binds too weakly or not at all. In rev-vdW-DF2, 7 differences between them of over 0.2 eV (0.61 on average) were 25% off, and 100% had the right sign. So rev-vdW-DF2 missed our pass mark (0.2 eV and 25%, with differences under 50% off and 85% right in sign). Trends between faces are barely tested. No measured case had a halogen, a precursor or a large ligand, or was on Mo or a compound. In all 26 whole reactions that were checked against tabulated enthalpies (of metal halides, carbonyls and RuO₄), all four methods put the way from the gaseous precursor to the film too far uphill, by a mean 1.6 to 1.9 eV a molecule (47% to 57% of the mean size). Their spread doesn't show this error, and how it's shared among the steps is unknown."], "members": [{"member": "Al₃Ti(110)", "rev-vdW-DF2": -3.16, "r²SCAN+rVV10": -3.41, "optB88-vdW": -3.36, "RPBE": -1.69}, {"member": "γ-TiAl(110)", "rev-vdW-DF2": -3.28, "r²SCAN+rVV10": -3.58, "optB88-vdW": -3.5, "RPBE": -1.91}], "agreement": {"margin": 0.05, "all methods but RPBE": {"on_each_member's_sign": {"agree": 2, "disagree": 0}, "on_each_pair's_order": {"agree": 1, "disagree": 0}}, "all methods": {"on_each_member's_sign": {"agree": 2, "disagree": 0}, "on_each_pair's_order": {"agree": 1, "disagree": 0}}, "r²SCAN+rVV10 against rev-vdW-DF2": {"on_each_member's_sign": {"agree": 2, "disagree": 0}, "on_each_pair's_order": {"agree": 1, "disagree": 0}, "mean_difference": -0.275, "mean_absolute_difference_as_percent_of_the_mean_size": 8.5, "mean_absolute_difference_in_changes_between_members_as_percent_of_their_mean_size": 41.7}, "optB88-vdW against rev-vdW-DF2": {"on_each_member's_sign": {"agree": 2, "disagree": 0}, "on_each_pair's_order": {"agree": 1, "disagree": 0}, "mean_difference": -0.21, "mean_absolute_difference_as_percent_of_the_mean_size": 6.5, "mean_absolute_difference_in_changes_between_members_as_percent_of_their_mean_size": 16.7}, "RPBE against rev-vdW-DF2": {"on_each_member's_sign": {"agree": 2, "disagree": 0}, "on_each_pair's_order": {"agree": 1, "disagree": 0}, "mean_difference": 1.42, "mean_absolute_difference_as_percent_of_the_mean_size": 44.1, "mean_absolute_difference_in_changes_between_members_as_percent_of_their_mean_size": 83.3}}}]}